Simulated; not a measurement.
{"material": "Pm-3m LaZn(111) on P-3m1 Sc₂C(0001)", "family": "joints between two conductors", "design": {"substrate": "Sc2C", "film": "LaZn", "fit": 1}, "method": "One abrupt interface between two stoichiometric slabs in vacuum, at 0 K, with the film strained to the substrate. Indices are on the axes of each space group's standard setting. Each crystal was relaxed beforehand in r²SCAN+rVV10 in VASP. The learned potential PET-MAD ranked its faces and endings, and with D3 chose the arrangement, and but for magnetic metals and some other magnets set the film's thinning and inner displacements and each slab's far face, which DFT holds as they are. r²SCAN+rVV10 in our DFT code (PAW, 480 eV, dipole correction) relaxed up to 6 Å on each side of the interface, and the same atoms of each slab alone, for up to three pairs of endings. The values are those of the pair with the highest work of separation less the cost of its two cuts, which is the potential's less what the bare slabs gain in DFT.", "check_against_measurements": {"summary": "The works were compared with published values for 30 pairs. The 6 pairs of solid elements, whose values rest on estimated surface energies, were 0.27 J/m² off (root mean square), but the 24 of a metal on a carbide, nitride or boride, mostly measured as liquid drops and then raised by 28% (the median by which the solid metals' calculated surface energies exceed their liquids' measured surface tensions), were 1.3 J/m² too high on average, and their differences hardly beat predicting none (1.15 against 1.26 J/m²). The work functions of 41 faces, nearly all of elements, were 0.31 eV off, and 0.11 eV too low on average. Works between other compounds, and the distance, are unchecked. About a fifth of the library was added after this comparison: most of its magnets, ordered alloys and semimetals, every crystal of over 24 atoms, and those with Pr, Nd or a noble gas.", "properties": {"work of separation": {"bar": "missed, with an error in a change of 1.18 J/m², against a bar of 0.45 and 1.44 for predicting no change", "least_change_taken_as_resolved": "1.45 J/m²"}, "contact potential": {"bar": "missed, with an error in a change of 0.41 eV, against a bar of 0.30 and 0.82 for predicting no change", "least_change_taken_as_resolved": "0.45 eV"}}}, "warnings": ["Nothing tests how far the two crystals would react in time, or whether this interface could be grown. Other faces, endings or oxygen contents can give very different values."], "caution": "Some of these results are doubtful; see the notes after them.", "substrate": {"formula": "Sc2C", "space_group": "P-3m1", "lattice_lengths_A": [3.322, 3.322, 5.645], "face": "(0001)", "cells_in_the_ending": 1, "outer_planes_before_relaxing": "Sc, C at 1.2 Å, Sc at 2.5 Å", "on_the_relaxed_bare_face": "each element's outermost atom lies at a depth of 0.0 Å for Sc and 1.1 Å for C", "bare_work_function_eV": 4.22}, "film": {"formula": "LaZn", "space_group": "Pm-3m", "lattice_lengths_A": [3.736, 3.736, 3.736], "face": "(111)", "cells_in_the_ending": 1, "outer_planes_before_relaxing": "Zn, La at 1.1 Å, Zn at 2.2 Å", "on_the_relaxed_bare_face": "each element's outermost atom lies at a depth of 0.0 Å for Zn and 0.5 Å for La", "note": "The lattice lengths are the unstrained crystal's, and the bare levels the strained film's.", "bare_work_function_eV": 3.36}, "fit": "3 cells of LaZn(111) on 7 of Sc₂C(0001), with [1-21] along [5-4-10], in 66.9 Å² and 99 atoms; the film is strained by −4.0% and −4.0% in the plane and +4.2% along its normal", "values": {"work_of_separation_J_per_m2": 2.18, "shortest_distance_across_A": 2.76, "contact_potential_eV": -0.87}, "standard_errors": {}, "definitions": {"work_of_separation_J_per_m2": "The energy to part the interface into two relaxed slabs, with the film still strained.", "shortest_distance_across_A": "The shortest distance between an atom of the substrate and one of the film.", "contact_potential_eV": "The film's work function less the substrate's, on the bare faces that join."}, "search": ["the learned potential PET-MAD, with D3's dispersion, relaxed 32 placings of 2 pairs of endings, and has a work of separation of 2.28 J/m² for this one", "Sc₂C ends, before relaxing and in one cell of its face, in Sc, C at 1.2 Å, Sc at 2.5 Å", "LaZn ends, before relaxing and in one cell of its face, in Zn, La at 1.1 Å, Zn at 2.2 Å"], "other_endings": ["in the same DFT with LaZn ending in La, Zn at 1.1 Å, La at 2.2 Å, which ranks 0.19 J/m² behind: contact potential −1.81 eV and work of separation 2.03 J/m², with a bare work function of 2.42 eV for LaZn and Zn–Sc nearest across (its joined cell's furthest atom, of Sc, moved 1.99 Å; less sure, for a rearranged joined cell)"], "bonding": "shortest distance across 2.76 Å (Zn–Sc, the film's atom first); contacts within 1.17 times their covalent radii and 0.7 Å of both atoms' shortest: Zn–Sc 12.0 per nm² at 2.76–3.41 Å, La–Sc 9.0 per nm² at 3.60–4.23 Å", "structure": {"cell_A": [[-1.661, 8.631, 0.0], [-6.644, -5.754, 0.0], [0.0, 0.0, 40.96]], "symbols": "Sc C Sc Sc C Sc Sc C Sc Sc C Sc Sc C Sc Sc C Sc Sc C Sc Sc C Sc Sc C Sc Sc C Sc Sc C Sc Sc C Sc Sc C Sc Sc C Sc Sc C Sc Sc C Sc Sc C Sc Sc C Sc Sc C Sc Sc C Sc Sc C Sc La Zn La Zn La Zn La Zn La Zn La Zn La Zn La Zn La Zn La Zn La Zn La Zn La Zn La Zn La Zn La Zn La Zn La Zn", "substrate_atoms": 63, "positions_from_the_learned_potential_A": [[-3.31, -1.93, 6.61], [-4.97, -2.88, 7.77], [-4.97, -0.97, 9.04], [-3.32, -1.92, 12.06], [-4.98, -2.88, 13.3], [-4.98, -0.96, 14.53], [-3.31, -1.88, 17.65], [-5.01, -2.85, 18.79], [-5.04, -0.97, 20.05], [-4.97, 0.95, 6.61], [-6.63, -0.01, 7.77], [-6.63, 1.91, 9.04], [-4.98, 0.96, 12.06], [-6.64, -0.0, 13.3], [-6.64, 1.92, 14.53], [-4.97, 0.95, 17.6], [-6.66, 0.01, 18.79], [-6.62, 1.92, 20.02], [-1.65, 0.95, 6.61], [-3.31, -0.01, 7.77], [-3.31, 1.91, 9.04], [-1.66, 0.96, 12.06], [-3.32, -0.0, 13.3], [-3.32, 1.92, 14.53], [-1.68, 0.95, 17.66], [-3.34, 0.01, 18.93], [-3.35, 1.98, 20.03], [-3.31, 3.83, 6.61], [-4.97, 2.87, 7.77], [-4.97, 4.79, 9.04], [-3.32, 3.84, 12.06], [-4.98, 2.88, 13.3], [-4.98, 4.8, 14.53], [-3.33, 3.89, 17.6], [-5.0, 2.9, 18.78], [-5.04, 4.79, 20.02], [-6.63, 3.83, 6.61], [-8.29, 2.87, 7.77], [-6.63, -3.84, 9.04], [-6.64, 3.84, 12.06], [0.0, 0.0, 13.3], [-6.64, -3.84, 14.53], [-6.69, 3.84, 17.6], [-0.02, 0.03, 18.93], [-6.67, -3.77, 20.05], [-6.63, -1.93, 6.61], [-1.65, 2.87, 7.77], [-1.65, 4.79, 9.04], [-6.64, -1.92, 12.06], [-1.66, 2.88, 13.3], [-1.66, 4.8, 14.53], [-6.66, -1.9, 17.56], [-1.67, 2.9, 18.79], [-1.63, 4.8, 20.05], [-1.65, 6.71, 6.61], [-3.31, 5.75, 7.77], [-1.65, -0.97, 9.04], [-1.66, 6.71, 12.06], [-3.32, 5.75, 13.3], [-1.66, -0.96, 14.53], [-1.7, 6.75, 17.66], [-3.33, 5.78, 18.93], [-1.68, -0.94, 20.21], [-4.99, 2.91, 34.35], [-4.44, 0.03, 33.3], [-2.23, 1.95, 32.19], [-5.01, 2.91, 31.18], [-4.46, 0.03, 29.94], [-2.25, 1.94, 28.91], [-5.01, 2.9, 27.78], [-4.17, 0.28, 26.41], [-1.84, 2.27, 25.52], [-5.01, 2.88, 24.84], [-4.17, 0.33, 23.19], [-1.87, 2.15, 22.36], [-6.65, -1.88, 34.35], [-6.1, -4.76, 33.3], [-3.89, -2.84, 32.19], [-6.67, -1.89, 31.18], [-6.12, -4.77, 29.94], [-3.91, -2.85, 28.91], [-6.68, -1.89, 27.78], [-6.04, -5.15, 26.42], [-4.37, -2.69, 25.51], [-6.68, -1.9, 22.83], [-7.63, 3.45, 23.19], [-4.29, -2.66, 22.34], [-1.67, -0.92, 34.35], [-2.78, 4.83, 33.3], [-7.22, 0.99, 32.19], [-1.69, -0.93, 31.18], [-2.8, 4.82, 29.94], [-7.23, 0.98, 28.91], [-1.69, -0.93, 27.78], [-3.15, 4.94, 26.43], [-7.14, 0.48, 25.5], [-1.68, -0.93, 24.75], [-3.23, 4.89, 23.19], [-7.22, 0.55, 22.35]], "relaxed_positions_A": [[-3.31, -1.93, 6.61], [-4.97, -2.88, 7.77], [-4.97, -0.97, 9.04], [-3.32, -1.92, 12.06], [-4.98, -2.88, 13.3], [-4.98, -0.96, 14.53], [-3.32, -1.88, 17.7], [-5.0, -2.84, 18.89], [-5.01, -0.95, 20.13], [-4.97, 0.95, 6.61], [-6.63, -0.01, 7.77], [-6.63, 1.91, 9.04], [-4.98, 0.96, 12.06], [-6.64, 0.0, 13.3], [-6.64, 1.92, 14.53], [-4.99, 0.98, 17.68], [-6.66, 0.02, 18.9], [-6.65, 1.95, 20.11], [-1.65, 0.95, 6.61], [-3.31, -0.01, 7.77], [-3.31, 1.91, 9.04], [-1.66, 0.96, 12.06], [-3.32, 0.0, 13.3], [-3.32, 1.92, 14.53], [-1.67, 0.97, 17.7], [-3.33, 0.02, 18.96], [-3.33, 1.95, 20.09], [-3.31, 3.83, 6.61], [-4.97, 2.87, 7.77], [-4.97, 4.79, 9.04], [-3.32, 3.84, 12.06], [-4.98, 2.88, 13.3], [-4.98, 4.8, 14.53], [-3.32, 3.88, 17.68], [-5.0, 2.9, 18.92], [-5.0, 4.81, 20.09], [-6.63, 3.83, 6.61], [-8.29, 2.87, 7.77], [-6.63, -3.84, 9.04], [-6.64, 3.84, 12.06], [0.0, 0.0, 13.3], [-6.64, -3.84, 14.53], [-6.68, 3.87, 17.68], [-0.02, 0.04, 18.96], [-6.66, -3.78, 20.14], [-6.63, -1.93, 6.61], [-1.65, 2.87, 7.77], [-1.65, 4.79, 9.04], [-6.64, -1.92, 12.06], [-1.66, 2.88, 13.3], [-1.66, 4.8, 14.53], [-6.66, -1.89, 17.66], [-1.66, 2.9, 18.89], [-1.64, 4.81, 20.14], [-1.65, 6.71, 6.61], [-3.31, 5.75, 7.77], [-1.65, -0.97, 9.04], [-1.66, 6.71, 12.06], [-3.32, 5.75, 13.3], [-1.66, -0.96, 14.53], [-1.69, 6.75, 17.71], [-3.32, 5.79, 18.97], [-1.67, -0.93, 20.23], [-4.99, 2.91, 34.55], [-4.44, 0.03, 33.5], [-2.23, 1.95, 32.39], [-5.0, 2.9, 31.38], [-4.45, 0.02, 30.13], [-2.24, 1.94, 29.1], [-5.01, 2.9, 27.98], [-4.23, 0.18, 26.72], [-1.99, 2.23, 25.71], [-5.03, 2.88, 24.96], [-4.19, 0.25, 23.42], [-1.96, 2.27, 22.47], [-6.65, -1.89, 34.55], [-6.1, -4.77, 33.5], [-3.89, -2.85, 32.39], [-6.66, -1.89, 31.38], [-6.11, -4.77, 30.13], [-3.9, -2.86, 29.1], [-6.67, -1.9, 27.98], [-6.08, -5.05, 26.72], [-4.22, -2.78, 25.67], [-6.72, -1.87, 23.03], [-7.78, 3.5, 23.43], [-4.41, -2.74, 22.42], [-1.66, -0.93, 34.55], [-2.77, 4.82, 33.5], [-7.21, 0.99, 32.39], [-1.68, -0.94, 31.38], [-2.79, 4.82, 30.13], [-7.22, 0.98, 29.1], [-1.69, -0.94, 27.98], [-3.06, 4.93, 26.72], [-7.14, 0.6, 25.72], [-1.69, -0.92, 25.02], [-3.23, 4.99, 23.38], [-7.18, 0.58, 22.48]], "largest_force_eV_per_A": 0.072}, "notes_on_the_results": {"warnings": ["The joined cell has rearranged, moving an atom of Zn in LaZn by 1.6 Å, and another search could end elsewhere."]}, "run_times": ["structure search with the learned potential PET-MAD and D3 (99 atoms): 136 s on 16 vCPUs (AMD EPYC).", "r²SCAN+rVV10 relaxation of a slab in our DFT code, 3 runs (63 to 99 atoms): 223 to 1,917 s each on 16 vCPUs (AMD EPYC, Intel Xeon).", "r²SCAN+rVV10 single point of a slab in our DFT code, 3 runs (63 to 99 atoms): 207 to 1,491 s each on 16 vCPUs (AMD EPYC, Intel Xeon).", "r²SCAN+rVV10 relaxation of a slab in our DFT code, 2 runs (36 atoms): 56 to 99 s each on 16 vCPUs (Intel Xeon).", "r²SCAN+rVV10 single point of a slab in our DFT code, 2 runs (36 atoms): 62 to 82 s each on 16 vCPUs (Intel Xeon)."]}